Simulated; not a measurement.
{"formula": "Li3Cu2FeO6", "space_group": "C2/m", "property": "Bader charges", "method": {"name": "r²SCAN+U (U = 3 eV on Cu and 2.5 eV on Fe), with Bader's analysis of the density", "program": "our DFT code", "known_error": "In our tests on over 100 crystals, our DFT code's and VASP's mean charges of an element differed by 0.01 e in the median, and by about 0.3 e at most, in perchlorates, where our DFT code's match a calculation with all the electrons."}, "notes": ["Sites are numbered by element in the order of the structure's list, and are given only where an element's atoms differ by 0.05 e or more.", "A Bader charge is not an oxidation state: in a salt it's usually smaller, and in an alloy it also counts how the atoms share the space.", "Our own script averages the atoms' charges, and gives any maximum of the density on a bond between two like atoms of a non-metal or metalloid to those atoms.", "The remaining notes are on the crystal's structure and ground state.", "In our tests on ten oxides and oxychlorides of divalent Cu, the gap in r²SCAN with a U missed measured ones by 0.4 eV on average, and was from 1.0 too narrow to 0.4 too wide.", "r²SCAN+U can choose the wrong magnetic order, or give one to a crystal that really has none.", "Where Cu is beyond divalent, the gap and the moments can be false: r²SCAN with a U gave both to LaCuO₃, whose films are paramagnetic metals (Wang et al., arXiv:2504.07369, 2025)."], "structure": {"cell": {"a": 12.737, "b": 2.912, "c": 5.837, "beta": 103.77}, "sites": [["Li", "2a", 0, 0, 0], ["Li", "4i", 0.3292, 0, 0.667], ["Cu", "4i", 0.3329, 0, 0.1649], ["Fe", "2c", 0, 0, 0.5], ["O", "4i", 0.1641, 0, 0.5971], ["O", "4i", 0.1725, 0, 0.0709], ["O", "4i", 0.4961, 0, 0.2572]], "relaxed_in": "r²SCAN+U (U = 3 eV on Cu and 2.5 eV on Fe)", "starting_structure": "a calculated one from the Materials Project"}, "values": {"mean_charges_e": {"Li": 0.9, "Cu": 1.38, "Fe": 1.88, "O": -1.23}, "charges_of_unlike_sites_e": {"O1": -1.24, "O2": -1.13, "O3": -1.31}, "mean_basin_volumes_Å3": {"Li": 2.9, "Cu": 7.6, "Fe": 7.3, "O": 12.3}}, "ground_state": {"method": "r²SCAN+U", "program": "our DFT code", "energy_above_hull_meV_per_atom": 18, "magnetic_order": "antiferromagnetic"}, "run_times": {"this_property": ["Our DFT code, r²SCAN+U single point with Bader charges (24 atoms, 180 k-points, spin-polarised): 36 s on 16 vCPUs (Intel Xeon)."]}}